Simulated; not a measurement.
{"step": "Ni(CH2CHCH2)(Cp)* → Ni(cyclo[CCHCHCHCH])(CH2CHCH2)* + H*", "covered_by": "H*, 10 in the cell, or 10.7 a nm²", "abbreviations": {"Cp": "cyclopentadienyl, C5H5"}, "face": "NiAl(110)", "about": "Part of a network of reactions for the thermal atomic layer deposition of NiAl on itself. The slab was cut from the crystal at rev-vdW-DF2's lattice (a = 2.881 Å), and is 6.2 Å thick, with its lowest 50% of atoms held and Al and Ni outermost. In rev-vdW-DF2 it had the lowest surface energy of 8 endings of 5 low-index faces that aren't polar, each in its smallest cell, at chemical potentials midway between those of the film's equilibria with its two neighbouring solids. In rev-vdW-DF2's tests of this slab with Cl, CO and an adatom, a finer k-mesh than the energies' moved an energy of adsorption by up to 0.02 eV (1.2%), a wider cell (where the site was the same) by 0.01 eV (1.1%), and more held layers by 0.04 eV (2.9%), where the percentages are of those energies' mean size.", "method": "Plane-wave PAW DFT in our DFT code. rev-vdW-DF2 made the structures and vibrations, from starts that learned potentials proposed, and r²SCAN+rVV10, optB88-vdW and RPBE are single points on those structures. optB88-vdW is close kin to rev-vdW-DF2, so their agreement shows little. RPBE has no dispersion, so it binds large fragments too weakly, to the slab and to each other. A star marks what is adsorbed. Energies are electronic, with no zero-point energy unless they say so. PET-MAD ran with D3 dispersion. The slab is Al32Ni32, with its lowest 32 atoms held, in a cell of 0.94 nm² by 27.5 Å, with a dipole correction. Its k-mesh is 2×2 shifted for structures and 3×3 for energies, which are extrapolated from a Gaussian smearing of 0.2 eV. Each energy had a search for lower electronic states. rev-vdW-DF2's also tested for a magnet, and the other methods have spin only where it found one. In a bond or a structure the slab's atoms are marked (s) and the layer's (l), and z is from the slab's highest atom under the layer alone. Atoms count as bonded within 1.22 times the sum of their covalent radii plus 0.1 Å, and hollows of different stacking aren't told apart. Wavenumbers are with the slab held still, so by the reduced mass the stretch of a bond to one of its atoms is too low, by up to about half where that atom is much the lighter. The layer is held still too, so the stretch of a heavy atom's bond to one of its light atoms can be several times too low. The layer's copies are spectators, and whatever the equation names is added to them. Every structure has that same count, which stay whole on the slab but are arranged anew, and its energy is taken against the layer alone, as its own search arranged it, which needn't be the lowest way. What is added can squeeze the spectators into the rest of a small cell, which can cost more than on a wide face at this coverage. Only a metal atom that is added, bare or in a complex, may bond to spectators, and not if one of its ligands is their like. Any other bond to one counts as another species, and so as another step. Whether such a layer would form, or last at a process's temperature, isn't tested here. Each reactant and product is at its lowest found, in a cell of its own with the whole layer. But Ni(CH2CHCH2)(Cp)* was sought by landing the free molecule, so a lower form may lie behind a barrier. A path may pass through such a form, and the values still count from the given one.", "the_layer_alone_in_rev-vdW-DF2": {"copies_by_their_bonds": {"H to 1 Al and 2 Ni": 6, "H to 1 Al and 1 Ni": 4}}, "search": "The learned potential PET-MAD began 18 scans and 40 guesses with the bonds half made, tried tops in 112 further arrangements of the spectators, and refined the lowest. DFT tried 3 of its lowest paths, and a lower one may exist. Moves between sites, of the spectators too, are taken to be faster than the step.", "known_errors": ["Against 15 barriers of small molecules on Ru, Rh, Ir and NiAl, derived from measurements (three are those of functionals that match molecular beams, one of them RPBE), the mean absolute error was 0.41 eV (46% of the mean size) in rev-vdW-DF2, 0.50 (55%) in r²SCAN+rVV10, 0.35 (39%) in optB88-vdW and 0.16 (18%) in RPBE. On average rev-vdW-DF2 put the 7 from the gas 0.56 eV (77%) too low, the 5 splittings on the surface 0.29 eV (31%) too low and the 3 recombinations 0.28 eV (22%) too high. In rev-vdW-DF2, 29 differences between them of over 0.2 eV (0.87 on average) were 58% off, and 86% had the right sign. So rev-vdW-DF2 missed our pass mark (0.2 eV and 25%, with differences under 50% off and 85% right in sign). RPBE met it. Trends between faces are barely tested. No measured case had a halogen, a precursor or a large ligand, or was on Mo or a silicide.", "In all 26 whole reactions that were checked against tabulated enthalpies (of metal halides, carbonyls and RuO₄), all four methods put the way from the gaseous precursor to the film too far uphill, by a mean 1.6 to 1.9 eV a molecule (47% to 57% of the mean size). Their spread doesn't show this error, and how it's shared among the steps is unknown.", "That check is of clean faces. Among spectators only two values were checked, water's binding among O on Ru and CO's barrier to burning among O on Rh (with 0.44 of a layer, against the measured 0.5), and the mean absolute error was 0.18 eV (20% of the mean size) in rev-vdW-DF2, 0.33 (37%) in r²SCAN+rVV10, 0.18 (21%) in optB88-vdW and 0.27 (30%) in RPBE. These are too few for a pass.", "A lower arrangement may exist. A fragment that is no step's reactant has seldom had such a start.", "Of 161 random states and tops on covered faces, a search twice as long from another seed found one lower by over 0.1 eV for 29 (18%), by 1.12 eV at most, and only a higher one for 25. It found one for 1 of the 2 that had none.", "In 14 random cases with no spin in the narrower cells, VASP's r²SCAN+rVV10 gave the saddles' heights over their two ends within 0.008 eV of this program's on average (1.0% of their mean size), and 0.04 eV at worst."], "outcome": "The top is a saddle that was converged on DFT's forces, with a negative curvature along its mode. DFT relaxations from its two sides gave the structures before and after it. Those could stop at 0.05 eV/Å, so either may be a shelf and no true minimum.", "top_above_the_reactants_eV": {"covered": {"rev-vdW-DF2": 1.12, "r²SCAN+rVV10": 1.14, "optB88-vdW": 1.13, "RPBE": 1.52, "range": "0.40 eV, 33% of their mean size (0.02 eV without RPBE)"}, "clean": {"rev-vdW-DF2": 0.79, "r²SCAN+rVV10": 0.69, "optB88-vdW": 0.89, "RPBE": 1.32}}, "top_above_the_free_molecule_eV": {"covered": {"rev-vdW-DF2": 0.57, "r²SCAN+rVV10": 0.53, "optB88-vdW": 0.46, "RPBE": 1.75, "range": "1.29 eV, 156% of their mean size (0.11 eV without RPBE)", "signs": "agree"}, "clean": {"rev-vdW-DF2": 0.19, "r²SCAN+rVV10": 0.02, "optB88-vdW": 0.2, "RPBE": 1.5}}, "rise_of_the_top_from_the_clean_face_eV": {"rev-vdW-DF2": 0.38, "r²SCAN+rVV10": 0.51, "optB88-vdW": 0.26, "RPBE": 0.25, "range": "0.26 eV, 74% of their mean size (0.25 eV without RPBE)", "signs": "agree"}, "rates": {"about": "By transition-state theory, at kT/h over the highest in free energy of the top and the two sides, with no tunnelling, diffusion or count of equivalent paths. Where two fragments meet, a constant is per site, and is to be multiplied by both coverages. The adsorbate's atoms vibrate harmonically on a rigid slab, with imaginary modes and those under 50 cm⁻¹ raised to that, which understates the entropy of what is loosely bound. They leave out the layer's own vibrations and the entropy of its arrangements. The products apart have no energy here, so no rise to them is counted.", "°C": [200, 300, 400], "forward": {"rev-vdW-DF2_zero_point_change_to_the_top_eV": -0.18, "rev-vdW-DF2_prefactor_over_the_top_at_300_°C_per_s": "4.9e+11", "log10_rate_constant_per_s": {"rev-vdW-DF2": [1.6, 3.4, 4.7], "r²SCAN+rVV10": [1.4, 3.3, 4.6], "optB88-vdW": [1.6, 3.4, 4.6], "RPBE": [-2.5, 0.0, 1.8], "range": [4.1, 3.4, 2.9], "range_without_RPBE": [0.2, 0.1, 0.1]}}, "from_the_gas": {"about": "Of an ideal gas that is trapped at every collision, and then either leaves or takes this step, on 15 sites a nm². It assumes a free way to where the path begins, which may be a ready hole in the layer, so the real chance may be orders of magnitude lower.", "collisions_per_site_and_s_at_10_Pa": [6300.0, 5700.0, 5300.0], "log10_chance_per_collision_if_the_way_in_is_free": {"rev-vdW-DF2": [-9.8, -8.9, -8.2], "r²SCAN+rVV10": [-9.4, -8.5, -7.9], "optB88-vdW": [-8.7, -7.9, -7.4], "RPBE": [-22.4, -19.3, -17.0], "range": [13.7, 11.4, 9.6], "range_without_RPBE": [1.1, 1.0, 0.8]}}}, "in_rev-vdW-DF2": {"apart": {"Ni(CH2CHCH2)(Cp)*": "no bond to the slab", "H*": "H to 2 Al and 1 Ni"}, "along_the_path": {"before": {"eV_against_the_top_on_the_structures_mesh": -1.05, "parting_C10–H11_Å": 1.09, "bonded": "it lies clear of the slab"}, "top": {"eV_against_the_top_on_the_structures_mesh": 0.0, "parting_C10–H11_Å": 1.55, "bonded": "C to 1 Al; H to 1 Al and 1 Ni"}, "after": {"eV_against_the_top_on_the_structures_mesh": -0.31, "parting_C10–H11_Å": 2.48, "bonded": "C to 1 Al; H to 2 Al and 1 Ni"}}, "at_the_top": {"bonds_to_the_slab_Å": {"C10–Al(s)": [2.07], "H11–Ni(s)": [1.67], "H11–Al(s)": [1.97]}, "own_bonds_Å": {"Ni1–C2": 2.0, "Ni1–C5": 1.95, "C2–C5": 1.42, "Ni1–C7": 2.0, "C5–C7": 1.42, "Ni1–C10": 2.2, "Ni1–C12": 2.1, "C10–C12": 1.44, "Ni1–C14": 2.06, "C12–C14": 1.44, "Ni1–C16": 2.08, "C14–C16": 1.42, "Ni1–C18": 2.08, "C10–C18": 1.46, "C16–C18": 1.43}, "bader_charge_e": -0.53, "bader_charges_e": {"Ni1": 0.57, "C2": -0.13, "C5": -0.08, "C7": -0.13, "C10": -0.59, "C12": -0.12, "C14": -0.11, "C16": -0.1, "C18": -0.12}, "work_function_eV": {"the_layer_alone": 4.58, "with_it": 3.63}, "wavenumbers_cm-1": "649i 34 42 61 69 84 123 142 202 219 312 334 361 371 403 451 537 563 603 704 742 750 786 819 828 838 868 885 897 897 901 940 966 1005 1011 1018 1047 1102 1154 1189 1204 1263 1318 1360 1374 1396 1452 1472 3012 3018 3042 3097 3103 3117 3119 3129 3142", "to_the_nearest_spectators_Å": ["H11–H(l) 2.05", "H11–H(l) 2.19", "H13–H(l) 2.20"], "structure_Å": "Ni1 0.00 0.00 3.88; C2 -1.71 0.80 4.56; H3 -1.64 0.70 5.65; H4 -2.02 1.78 4.19; C5 -1.91 -0.34 3.74; H6 -2.32 -0.23 2.73; C7 -1.26 -1.54 4.11; H8 -1.22 -2.37 3.40; H9 -1.15 -1.82 5.17; C10 1.47 0.25 2.26; H11 2.65 0.42 1.26; C12 1.26 1.45 3.04; H13 0.93 2.41 2.64; C14 1.57 1.21 4.42; H15 1.52 1.94 5.22; C16 1.97 -0.15 4.55; H17 2.26 -0.66 5.46; C18 1.84 -0.75 3.25; H19 2.05 -1.79 3.03; Al(s) 1.01 -0.04 0.27; Ni(s) 3.59 -0.02 -0.05; H(l) 3.22 -1.49 0.79; H(l) 4.75 0.85 0.84; H(l) 0.53 3.56 0.81"}}, "notes": ["In RPBE the reactant lies above the free molecule at this structure, so barriers and rates from that state mean little there."], "run_times": ["a search for a fragment's layers with the learned potential PET-MAD (86 atoms): 990 s on 16 vCPUs (AMD EPYC).", "anneals by molecular dynamics, and relaxations with a learned potential, and not DFT (74 atoms): 138 s on one shared H100.", "relaxations with a learned potential, and not DFT (74 atoms): 2 s on one shared H100.", "rev-vdW-DF2 relaxation of a slab in our DFT code, 5 runs (74 atoms): 25 to 45 s each on 16 vCPUs (AMD EPYC).", "rev-vdW-DF2 single point on a slab in our DFT code, with a search for lower electronic states, 4 runs (74 to 93 atoms): 30 to 305 s each on 16 vCPUs (AMD EPYC, Intel Xeon).", "a search for a fragment's poses with the learned potential PET-MAD (83 atoms): 592 s on 16 vCPUs (AMD EPYC).", "a search for a step's saddles with the learned potential PET-MAD, 2 runs (83 to 93 atoms): 927 to 1,700 s each on 16 vCPUs (AMD EPYC).", "a search for a fragment's poses among spectators with the learned potential PET-MAD (93 atoms): 478 s on 16 vCPUs (Intel Xeon).", "rev-vdW-DF2 search for a saddle and its ends in our DFT code, with the learned potential PET-MAD choosing the steps (93 atoms): 1,885 s on 16 vCPUs (Intel Xeon).", "r²SCAN+rVV10 single point on a slab in our DFT code, with a search for lower electronic states, 2 runs (74 to 93 atoms): 134 to 193 s each on 16 vCPUs (Intel Xeon).", "optB88-vdW single point on a slab in our DFT code, with a search for lower electronic states, 2 runs (74 to 93 atoms): 30 to 55 s each on 16 vCPUs (AMD EPYC).", "RPBE single point on a slab in our DFT code, with a search for lower electronic states, 2 runs (74 to 93 atoms): 28 to 94 s each on 16 vCPUs (AMD EPYC, Intel Xeon).", "rev-vdW-DF2 force constants of an adsorbate by finite differences in our DFT code, 4 runs (93 atoms): 386 to 1,450 s each on 16 vCPUs (AMD EPYC, Intel Xeon)."]}